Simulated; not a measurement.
{"formula": "Ba2Al2O5", "space_group": "Imma", "property": "point defect", "of": {"defect": "Mg on Al's site", "site": ["Al", "4a", 0, 0, 0]}, "method": {"name": "r²SCAN supercell at one k-point, searched from several starting structures in PBEsol, corrected for its size, and set against HSE06's band edges", "program": "VASP 6.6.1, with our DFT code for the band edges and the permittivity, and pydefect 0.10.1 for the correction", "known_error": "Twenty-four acceptors' levels were 0.26 eV from measured ones on average, and mostly too deep; formation energies were 0.5 eV off for Schottky and Frenkel pairs, nearly all in halides, and a like calculation of neutral oxygen vacancies was 0.8 eV off."}, "notes": ["Charges from +1 to −1 were calculated, in a supercell of 90 atoms whose images lie 11.7 Å apart. There, at one mean-value k-point, away from Γ, VASP relaxed nine defect structures with PBEsol, and then, with r²SCAN, the best at each charge that the defect held. A relaxation stops, often at its first step in the second functional, once it is predicted to gain under 4 meV more in the first or 8 meV in the second, and that gain is counted. One that runs out of steps may have up to 50 meV left. The size correction (after Kumagai and Oba) uses a static permittivity of 20 to 25 by axis. Of two sites it is on the one that is lowest at a charge of −1, by 1.46 eV in PBEsol. Its other charges were started only there, and on another site its levels may differ.", "Only the nearest neighbours are listed, so longer bonds may be left out.", "The remaining notes are on the crystal's structure and ground state.", "The gap in r²SCAN is typically 20 to 30% too narrow, by our tests."], "caution": "Some of these results are doubtful; see the notes after them.", "structure": {"cell": {"a": 5.687, "b": 14.811, "c": 5.812}, "sites": [["Ba", "8h", 0, 0.1184, 0.5072], ["Al", "4a", 0, 0, 0], ["Al", "4e", 0, 0.25, 0.0748], ["O", "4c", 0.25, 0.25, 0.25], ["O", "8g", 0.25, 0.0063, 0.25], ["O", "8h", 0, 0.1399, 0.9576]], "relaxed_in": "r²SCAN", "starting_structure": "a guess, made by putting other elements into a known structure and scaling its cell"}, "values": {"stable_charges": null, "transition_levels": null, "formation_energy_with_fermi_level_at_valence_band_top_eV": null, "formation_energy_with_fermi_level_in_mid_gap_eV": null}, "ground_state": {"method": "r²SCAN", "program": "our DFT code", "energy_above_hull_meV_per_atom": 141, "magnetic_order": "none"}, "notes_on_the_results": {"notes": ["The band edges are HSE06's, by our DFT code, 4.2 eV apart. Aligned by the mean electrostatic potential, HSE06's valence-band top lies 0.81 eV below r²SCAN's, and its conduction-band bottom 0.21 eV above r²SCAN's, whose gap is 3.14 eV with the supercell's settings. Unless it is said below, a deep level stays put while those edges move, so its depth changes by that edge's shift.", "The defect's levels aren't settled, since at a charge of +1 the whole cell rearranged. Started from the same rearrangement, the perfect supercell falls by 1.29 eV in PBEsol, so at the search's rough settings the crystal itself isn't stable.", "The study goes on without counting those runs of the defect, so none of the numbers below is settled. That leaves no calculated state at a charge of +1, though one there may be stable. It may lie far lower, so any formation energy below may be far too high, and any charge beyond those that were calculated is a guess. As the Fermi level rises through the gap, the defect's charge goes from 0 to −1. (0/−1) isn't settled: at a charge of 0, not every starting structure settled in the search for a distortion that traps its hole. It isn't known whether the defect can turn positive.", "At a charge of −1, it has 6 O at 2.21 to 2.28 Å, where Al had 6 O at 2.04 to 2.09 Å.", "Formation energy, not settled: −1.99 eV with the Fermi level in mid-gap (0.05 eV or less at the valence-band top and −4.07 eV at the conduction-band bottom), under the conditions of growth that favour the defect most, with chemical potentials, counted from the elements at 0 K, of −4.85 eV for Mg and −7.19 eV for Al, in equilibrium with O₂ gas at 1000 K and 1 bar, solid Ba₃Al₄O₉ (structure by analogy), solid Ba₄Al₂O₇ from the Materials Project and solid MgO from the Materials Project. Where the energy is below zero, the defect would form until it had moved the Fermi level. These energies put the crystal 141 meV per atom above its competing phases of other formulas, so it is taken as level with them, which narrows the chemical potentials' range or fixes them.", "At a charge of +1 at least one starting structure didn't settle, or rearranged the whole cell, and is left out.", "These further numbers aren't settled. A state at a charge of +1 isn't counted, since the whole cell rearranged. If it is counted, then by r²SCAN's own states, at +1 and −1, (+1/−1) lies 1.75 eV below the conduction-band bottom. A rearranged cell's energy may include the 1.29 eV that the perfect supercell gains too. The formation energy in mid-gap is then −2.65 eV, under the conditions of growth that favour the defect most. At a charge of 0 the search for a trapped hole found one that is bound by 2.01 eV, but its atoms hadn't come to rest. The distortion that traps the hole costs 1.30 eV, so that its light would peak at 0.86 eV. With a calculated band mass of 1.9 free-electron masses, a hydrogen-like model would bind the hole at a charge of 0 by roughly 0.05 eV.", "The remaining notes are on the crystal's structure and ground state.", "The crystal's relaxation began in space group Ima2 with 18 atoms in the primitive cell, and ended within 0.03 Å of the higher symmetry of space group Imma."]}, "run_times": {"this_property": ["Our DFT code, r²SCAN single point (18 atoms, 36 k-points): 5 s on 4 vCPUs (AMD EPYC).", "Our DFT code, HSE06 single point with band energies (18 atoms, 32 k-points, bands at 1 k-point): 53 s on 16 vCPUs (AMD EPYC).", "Our DFT code, r²SCAN single point with band energies (18 atoms, 75 k-points, bands at 4 k-points): 8 s on 4 vCPUs (AMD EPYC).", "Our DFT code, r²SCAN DFPT Γ-point phonons, permittivity and Born charges with their ground state (18 atoms, 36 k-points, further k-points of its own for the field's response): 25 s on 16 vCPUs (AMD EPYC).", "pydefect, finite-size charge corrections, 20 runs: 2 to 4 s each on 4 vCPUs, summing to 52 s.", "Its runs, timed or not, include those on the perfect crystal, and any on an element, but not those behind its hull of competing phases."]}}